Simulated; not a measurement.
{"formula": "Mn5As", "space_group": "Cmmm", "property": "magnetic moments under pressure", "method": {"name": "r²SCAN, from cells of slightly less and more volume with the shape and atoms relaxed, at 0 K", "program": "dft", "known_error": "In our tests of r²SCAN on three strongly magnetic metals, the net moment's fall with pressure was within 12% of the measured one in two of them, but three times too small in YFe₂, and in 29 crystals whose d ln m/d ln V was 1 or more, another meta-GGA found no magnetic order in half, and typically differed by a factor of two in the rest."}, "notes": ["r²SCAN can give V, Cr or Mn moments that are too large, or that the real metal lacks, and may then make it far too soft. In one test, on ten metals in which a third or more of the atoms were of those elements and had at least 1 μB, three bulk moduli were 24 to 43% below the measured ones, and the rest within 18%.", "The remaining notes are on the crystal's structure and ground state.", "A non-collinear magnetic order, of which none was calculated, may be lower.", "r²SCAN can give a metal moments that are too large, or that the real one lacks, and can choose the wrong order.", "r²SCAN's large moments on Mn made several metals' volumes over 5% too large in our tests."], "caution": "The crystal's structure or ground state is in some doubt; see the notes after the results.", "structure": {"cell": {"a": 3.931, "b": 11.192, "c": 3.921}, "sites": [["Mn", "2a", 0, 0, 0], ["Mn", "4i", 0, 0.3331, 0], ["Mn", "4j", 0, 0.1681, 0.5], ["As", "2c", 0.5, 0, 0.5]], "relaxed_in": "r²SCAN", "starting_structure": "a calculated one from the Alexandria database"}, "values": {"log_moment_slope_with_log_volume": 0.72, "hydrostatic_bulk_modulus_GPa": 75.2}, "ground_state": {"method": "r²SCAN", "program": "dft", "energy_above_hull_meV_per_atom": 80, "magnetic_order": "ferrimagnetic", "kind_of_order_is_decided_in_this_method": false}, "notes_on_the_results": {"notes": ["With 2% less and more volume (steps of 0.02 in ln V), and the shape and atoms relaxed, in the same magnetic order, the pressure changes by +1.56 and −1.45 GPa, which is a bulk modulus of 75.2 GPa. Each 1% of volume changes a by 0.26%, b by 0.45% and c by 0.29%.", "The integral of the spin density's size, which is 3.19 μB per atom, changes by −1.48% when squeezed and by +1.42% when stretched, so d ln m/d ln V is 0.72. The net moment changes by −0.087 and +0.084 μB per formula unit.", "The remaining notes are on the crystal's structure and ground state.", "The magnetic order is undecided, since most of the net moment is that of Mn spins, alone or in chains or layers, on which the other spins' couplings largely cancel, and no order was obtained that differs only in that these alternate.", "In its magnetic order, a distortion shifts atoms by up to 0.07 Å, which is averaged out in the structure that is given."]}, "run_times": {"this_property": ["r²SCAN relaxation in a fixed cell, 6 runs (6 atoms, 972 k-points, spin-polarised): from 25 s (1 step) to 54 s (4 steps) on 16 vCPUs (Intel Xeon), summing to 3.5 min."]}}